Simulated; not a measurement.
{"material": "Ba(110) on TaC(001) (rock salt structure)", "family": "metal films on conducting carbides and nitrides", "design": {"metal": "Ba(110)", "substrate": "TaC(001)"}, "interface": "Ba(110) on TaC(001) (rock salt structure)", "metal_structure": "bcc", "model": "A clean film on a clean face, at 0 K. It is strained to a common cell with at least six of its atoms to a layer, and never to a smaller one or a multiple of that, even where the two lattices match, so it usually meets the face at many different sites. The work of adhesion is the work to part them, or twice the metal's surface energy if that is less. The contact angle follows from it by the Young–Dupré equation.", "method": "r²SCAN+rVV10 with PAW at 450 eV, in the DFT code. The learned potential PET-MAD searched for the face's reconstruction and the film's placing, and DFT relaxed the lowest that it found, with the ceramic's lower half held and the film's outer layers rigid. There is no dipole correction. Each material's crystal and surface energy, and an insulator's band edges, were calculated once beforehand, and aren't among this design's timed runs.", "check_against_measurements": {"summary": "The work of adhesion was compared with published wetting, mostly read at second hand (Samsonov 1980, Xiao 1996, Nicholas 1998, Frage 2002, and others). Nearly all is of liquid drops, whose works were divided by 0.78, the median ratio of the liquids' measured tensions to the calculated surface energies. Only six pairs on these crystals were scored, too few for a verdict. Changes between Ag, Cu, Co and Ni on TiN were 0.89 J/m² off, against 1.68 for predicting none. The one change of substrate was 2.7 J/m² off, against a single doubtful angle for Co on ZrN, so the least change is supported only for a change of metal. On TiN and TiC, Ag, Cu, Co and Sn came out 0.5 to 1.2 J/m² too high. Pairs that reacted in the laboratory or were disputed were left out, though some are allowed here, such as Co on TiC. The angle was not scored, and the height is unchecked. Those six are all on the rock salt structure. Two that were found later, Cu on Mo₂C and Ag on Ti₂SnC, were missed by 0.1 and 0.2 J/m². The second was calculated to wet fully, so its value is just twice silver's surface energy. The other structures are unchecked, as are films of Sb, Bi and compounds.", "properties": {"work of adhesion": {"bar": "missed, with an error in a change of 1.30 J/m² where at most 0.45 was allowed, on 4 independent changes where 8 were needed", "least_change_taken_as_resolved": "1.5 J/m²"}}}, "work_of_adhesion_J_per_m2": 0.8, "work_to_part_J_per_m2": 1.33, "work_to_part_before_sides_relax_J_per_m2": 1.41, "work_to_part_by_PET_MAD_J_per_m2": 1.0, "given_back_as_sides_relax_J_per_m2": {"film": 0.04, "ceramic": 0.04}, "contact_angle_degrees": 0, "metal_surface_energy_J_per_m2": 0.4, "ceramic_surface_energy_mean_of_both_faces_J_per_m2": 2.14, "first_layer_above_highest_ceramic_atom_angstrom": 2.77, "first_layer_to_nearest_ceramic_atom": {"Ba–C": {"least_angstrom": 2.92, "mean_angstrom": 3.02, "film_atoms": 6, "film_atoms_near_the_least": 6, "near_means_within_angstrom": 0.35}, "Ba–Ta": {"least_angstrom": 3.31, "mean_angstrom": 3.39, "film_atoms": 6, "film_atoms_near_the_least": 6, "near_means_within_angstrom": 0.35}}, "in_the_top_angstrom_of_a_cell_of_the_bare_face": "1 C and 1 Ta", "area_angstrom2": 109.1, "film_principal_strains": [0.0427, -0.0169], "angle_as_laid_between_film_shortest_in_plane_bond_and_face_shortest_repeat_degrees": 14.0, "k_mesh": [3, 3, 1], "structure_relaxed_by_PET_MAD": {"cell_angstrom": [[3.15, 9.449, 0.0], [-9.449, 6.299, 0.0], [0.0, 0.0, 31.448]], "elements": ["C", "C", "C", "C", "C", "C", "C", "C", "C", "C", "C", "Ta", "Ta", "Ta", "Ta", "Ta", "Ta", "Ta", "Ta", "Ta", "Ta", "Ta", "C", "C", "C", "C", "C", "C", "C", "C", "C", "C", "C", "Ta", "Ta", "Ta", "Ta", "Ta", "Ta", "Ta", "Ta", "Ta", "Ta", "Ta", "C", "C", "C", "C", "C", "C", "C", "C", "C", "C", "C", "Ta", "Ta", "Ta", "Ta", "Ta", "Ta", "Ta", "Ta", "Ta", "Ta", "Ta", "C", "C", "C", "C", "C", "C", "C", "C", "C", "C", "C", "Ta", "Ta", "Ta", "Ta", "Ta", "Ta", "Ta", "Ta", "Ta", "Ta", "Ta", "Ba", "Ba", "Ba", "Ba", "Ba", "Ba", "Ba", "Ba", "Ba", "Ba", "Ba", "Ba", "Ba", "Ba", "Ba", "Ba", "Ba", "Ba", "Ba", "Ba", "Ba", "Ba", "Ba", "Ba"], "positions_angstrom": [[-4.726, 7.873, 5.5], [-4.726, 11.023, 5.5], [-4.726, 14.172, 5.5], [-1.576, 4.724, 5.5], [-1.576, 7.873, 5.5], [-1.576, 11.023, 5.5], [-4.726, 4.724, 5.5], [-7.875, 7.873, 5.5], [1.574, 4.724, 5.5], [1.574, 7.873, 5.5], [-1.576, 1.574, 5.5], [-6.3, 6.298, 5.703], [-6.3, 9.448, 5.703], [-6.3, 12.598, 5.703], [-3.15, 3.149, 5.703], [-3.15, 6.298, 5.703], [-3.15, 9.448, 5.703], [-3.15, 12.598, 5.703], [3.149, 9.448, 5.703], [-0.001, 3.149, 5.703], [-0.001, 6.298, 5.703], [-0.001, 9.448, 5.703], [-6.299, 6.299, 7.799], [-6.299, 9.449, 7.799], [-6.299, 12.599, 7.799], [-3.15, 3.15, 7.799], [-3.15, 6.299, 7.799], [-3.15, 9.449, 7.799], [-3.15, 12.599, 7.799], [0.0, 0.0, 7.799], [0.0, 3.15, 7.799], [0.0, 6.299, 7.799], [0.0, 9.449, 7.799], [-4.724, 7.874, 7.799], [-4.724, 11.024, 7.799], [-4.724, 14.173, 7.799], [-1.575, 4.724, 7.799], [-1.575, 7.874, 7.799], [-1.575, 11.024, 7.799], [-4.724, 4.724, 7.799], [-7.874, 7.874, 7.799], [1.575, 4.724, 7.799], [1.575, 7.874, 7.799], [-1.575, 1.575, 7.799], [-4.695, 7.872, 10.022], [-4.726, 11.015, 10.052], [-4.728, 14.186, 10.048], [-1.559, 4.722, 10.034], [-1.566, 7.858, 10.029], [-1.571, 11.044, 10.056], [-4.742, 4.729, 10.048], [-7.883, 7.871, 10.036], [1.594, 4.71, 10.035], [1.574, 7.88, 10.056], [-1.59, 1.584, 10.049], [-6.306, 6.315, 9.986], [-6.29, 9.424, 9.992], [-6.293, 12.609, 9.987], [-3.159, 3.17, 10.012], [-3.144, 6.272, 9.962], [-3.117, 9.469, 9.994], [-3.164, 12.599, 10.02], [-0.017, 0.006, 10.014], [-0.001, 3.141, 9.964], [0.031, 6.292, 10.0], [-0.011, 9.458, 10.005], [-6.302, 6.32, 12.392], [-6.293, 9.428, 12.379], [-6.3, 12.592, 12.422], [-3.152, 3.178, 12.378], [-3.141, 6.295, 12.361], [-3.132, 9.44, 12.402], [-3.17, 12.616, 12.386], [3.13, 9.463, 12.385], [-0.0, 3.151, 12.372], [0.012, 6.286, 12.387], [-0.014, 9.455, 12.414], [-4.671, 7.86, 12.067], [-4.731, 10.993, 12.12], [-4.742, 14.195, 12.11], [-1.545, 4.728, 12.095], [-1.567, 7.835, 12.076], [-1.583, 11.057, 12.137], [-4.752, 4.766, 12.117], [-7.89, 7.882, 12.104], [1.603, 4.685, 12.084], [1.565, 7.87, 12.135], [-1.599, 1.6, 12.112], [-4.025, 12.683, 15.152], [-6.693, 16.121, 15.188], [-9.402, 19.709, 15.155], [-2.754, 17.547, 15.077], [-5.423, 21.46, 15.15], [-11.03, 15.507, 15.078], [-4.992, 10.352, 18.818], [-7.605, 14.009, 18.898], [-10.222, 17.64, 18.904], [-3.392, 15.028, 18.846], [-6.022, 18.71, 18.795], [-8.669, 22.422, 18.794], [-4.2, 12.684, 22.406], [-6.824, 16.359, 22.406], [-9.449, 20.034, 22.406], [-2.625, 17.409, 22.406], [-5.25, 21.084, 22.406], [-11.024, 15.309, 22.406], [-4.987, 10.322, 25.948], [-7.612, 13.997, 25.948], [-10.236, 17.671, 25.948], [-3.412, 15.047, 25.948], [-6.037, 18.721, 25.948], [-8.662, 22.396, 25.948]]}, "structure_relaxed_by_DFT": {"cell_angstrom": [[3.15, 9.449, 0.0], [-9.449, 6.299, 0.0], [0.0, 0.0, 31.448]], "elements": ["C", "C", "C", "C", "C", "C", "C", "C", "C", "C", "C", "Ta", "Ta", "Ta", "Ta", "Ta", "Ta", "Ta", "Ta", "Ta", "Ta", "Ta", "C", "C", "C", "C", "C", "C", "C", "C", "C", "C", "C", "Ta", "Ta", "Ta", "Ta", "Ta", "Ta", "Ta", "Ta", "Ta", "Ta", "Ta", "C", "C", "C", "C", "C", "C", "C", "C", "C", "C", "C", "Ta", "Ta", "Ta", "Ta", "Ta", "Ta", "Ta", "Ta", "Ta", "Ta", "Ta", "C", "C", "C", "C", "C", "C", "C", "C", "C", "C", "C", "Ta", "Ta", "Ta", "Ta", "Ta", "Ta", "Ta", "Ta", "Ta", "Ta", "Ta", "Ba", "Ba", "Ba", "Ba", "Ba", "Ba", "Ba", "Ba", "Ba", "Ba", "Ba", "Ba", "Ba", "Ba", "Ba", "Ba", "Ba", "Ba", "Ba", "Ba", "Ba", "Ba", "Ba", "Ba"], "positions_angstrom": [[-4.726, 7.873, 5.5], [-4.726, 11.023, 5.5], [-4.726, 14.172, 5.5], [-1.576, 4.724, 5.5], [-1.576, 7.873, 5.5], [-1.576, 11.023, 5.5], [-4.726, 4.724, 5.5], [-7.875, 7.873, 5.5], [1.574, 4.724, 5.5], [1.574, 7.873, 5.5], [-1.576, 1.574, 5.5], [-6.3, 6.298, 5.703], [-6.3, 9.448, 5.703], [-6.3, 12.598, 5.703], [-3.15, 3.149, 5.703], [-3.15, 6.298, 5.703], [-3.15, 9.448, 5.703], [-3.15, 12.598, 5.703], [3.149, 9.448, 5.703], [-0.001, 3.149, 5.703], [-0.001, 6.298, 5.703], [-0.001, 9.448, 5.703], [-6.299, 6.299, 7.799], [-6.299, 9.449, 7.799], [-6.299, 12.599, 7.799], [-3.15, 3.15, 7.799], [-3.15, 6.299, 7.799], [-3.15, 9.449, 7.799], [-3.15, 12.599, 7.799], [0.0, 0.0, 7.799], [0.0, 3.15, 7.799], [0.0, 6.299, 7.799], [0.0, 9.449, 7.799], [-4.724, 7.874, 7.799], [-4.724, 11.024, 7.799], [-4.724, 14.173, 7.799], [-1.575, 4.724, 7.799], [-1.575, 7.874, 7.799], [-1.575, 11.024, 7.799], [-4.724, 4.724, 7.799], [-7.874, 7.874, 7.799], [1.575, 4.724, 7.799], [1.575, 7.874, 7.799], [-1.575, 1.575, 7.799], [-4.711, 7.869, 10.033], [-4.721, 11.017, 10.065], [-4.732, 14.183, 10.062], [-1.569, 4.724, 10.046], [-1.565, 7.865, 10.046], [-1.576, 11.031, 10.07], [-4.735, 4.734, 10.054], [-7.88, 7.876, 10.048], [1.59, 4.714, 10.036], [1.576, 7.874, 10.074], [-1.588, 1.586, 10.057], [-6.308, 6.306, 9.945], [-6.284, 9.434, 9.948], [-6.289, 12.606, 9.949], [-3.168, 3.163, 9.963], [-3.145, 6.285, 9.933], [-3.126, 9.457, 9.953], [-3.16, 12.599, 9.97], [-0.022, 0.007, 9.964], [-0.004, 3.145, 9.932], [0.026, 6.292, 9.954], [-0.003, 9.451, 9.959], [-6.3, 6.325, 12.334], [-6.282, 9.421, 12.308], [-6.29, 12.588, 12.374], [-3.158, 3.177, 12.31], [-3.141, 6.281, 12.319], [-3.123, 9.432, 12.348], [-3.174, 12.615, 12.326], [3.128, 9.468, 12.308], [0.003, 3.152, 12.342], [0.027, 6.279, 12.31], [-0.012, 9.454, 12.361], [-4.677, 7.853, 12.082], [-4.722, 10.991, 12.133], [-4.743, 14.209, 12.123], [-1.55, 4.722, 12.104], [-1.558, 7.834, 12.097], [-1.58, 11.056, 12.146], [-4.757, 4.756, 12.119], [-7.889, 7.886, 12.109], [1.611, 4.688, 12.083], [1.572, 7.872, 12.15], [-1.609, 1.606, 12.117], [-4.106, 12.696, 15.16], [-6.722, 16.23, 15.163], [-9.467, 19.882, 15.143], [-2.858, 17.556, 15.11], [-5.546, 21.39, 15.138], [-11.158, 15.507, 15.154], [-5.006, 10.36, 18.844], [-7.634, 14.033, 18.88], [-10.242, 17.7, 18.885], [-3.422, 15.08, 18.852], [-6.044, 18.76, 18.838], [-8.684, 22.434, 18.837], [-4.193, 12.704, 22.418], [-6.818, 16.379, 22.418], [-9.442, 20.054, 22.418], [-2.618, 17.429, 22.418], [-5.243, 21.103, 22.418], [-11.017, 15.329, 22.418], [-4.98, 10.342, 25.96], [-7.605, 14.017, 25.96], [-10.23, 17.691, 25.96], [-3.406, 15.067, 25.96], [-6.03, 18.741, 25.96], [-8.655, 22.416, 25.96]]}, "work_of_adhesion_is_capped": "The calculated work to part is larger than the metal's own work of cohesion, so the work of adhesion is the latter. The work to part is the interface's, and a margin of under about 0.1 J/m² doesn't settle which would break first.", "run_times": ["search of a film's placings with PET-MAD (112 atoms): 72 s on 16 vCPUs (AMD EPYC).", "r²SCAN+rVV10 relaxation of a slab, 5 runs (24 to 112 atoms): 20 to 562 s each on 16 vCPUs (AMD EPYC, Intel Xeon)."]}